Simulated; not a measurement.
{"material": "amorphous Si₅₄B₂₇Zn₁₄Ca₅ oxide", "family": "silicate glasses and oxynitrides", "design": {"base": "Si", "second": "Zn", "second_percent": 14, "third": "B", "third_percent": 27, "fourth": "Ca", "fourth_percent": 5, "nitrogen": 0}, "nominal_atomic_percent": {"B": 10.09, "Ca": 1.87, "O": 62.62, "Si": 20.19, "Zn": 5.23}, "method": "One cell of this glass, which learned potentials quenched from the melt and DFT then relaxed. One cell's values scatter about the glass's. Springs kept the hot anions from pairing. So fast a quench leaves more disorder than a real glass has, and the composition may really crystallise or unmix. VASP then calculated the cells in r²SCAN+rVV10 at one k-point, without spin. A cell counts as relaxed if no force is over 0.15 eV/Å. A learned potential proposes how the ions follow a strain or a field, and directions in which it slides are pinned. That can leave one cell's modulus a fifth too high. The moduli are Voigt's averages, an upper bound. Neighbours are counted within 1.32 times the cation's usual distance to its three nearest anions, and their means are over the cations. The mean bond length averages each kind of bond's median. The formation energy is from the elements' crystals and molecules, whose runs had their own cutoff and k-meshes, with no correction. The electrons' responses are plain r²SCAN's. The spectrum is of independent electrons on a finer mesh, with the empty bands raised by HSE06's shift. Tauc's line is fitted where α is 30,000 to 200,000 per cm, and no gap is given where it ends well below the cells' lowest transitions. The index is at 633 nm, from ε∞ in a finite field, with that spectrum's dispersion.", "check_against_measurements": {"summary": "Against measurements on dense films and bulk glasses of oxides and oxynitrides, this method's mean error, and its root-mean-square error in a change, were: density 1% low and 5% (45 cases); Young's modulus 18% low and 21% (29 cases); index 1% high and 3% (34 cases); dielectric constant κ 3% low and 37% (76 cases); Tauc gap 13% low and 23% (31 cases, and 1 with no value). Over amorphous materials of all sorts, they were 1% high and 2% for 50 bond lengths, and 1% high and 13% for 53 coordination numbers. No formation energy or thermal conductivity was compared.", "properties": {"density": {"bar": "met", "least_change_taken_as_resolved": "12%"}, "Young's modulus": {"bar": "missed, with an error in a change of 21% (23% among films), against a bar of 11% and 64% for predicting no change", "least_change_taken_as_resolved": "26%"}, "refractive index": {"bar": "missed, with an error in a change of 4.1% among films, against a bar of 3.5% and 19% for predicting no change", "least_change_taken_as_resolved": "7%"}, "dielectric constant κ": {"bar": "missed, with an error in a change of 37% (45% among films), against a bar of 15% and 90% for predicting no change", "least_change_taken_as_resolved": "57%"}, "Tauc gap": {"bar": "missed, with an error in a change of 23%, against a bar of 9% and 39% for predicting no change", "least_change_taken_as_resolved": "26%"}, "mean bond length": {"bar": "missed, with an error in a change of 2.7% among films, against a bar of 2% and 22% for predicting no change", "least_change_taken_as_resolved": "4%"}, "mean coordination number": {"bar": "missed, with an error in a change of 13% (15% among films), against a bar of 10% and 69% for predicting no change", "least_change_taken_as_resolved": "17%"}}}, "caution": "Some of these results are doubtful; see the notes after them.", "atoms_in_the_cell": {"B": 10, "Ca": 1, "O": 62, "Si": 20, "Zn": 6}, "density_g_per_cm3": 2.296, "youngs_modulus_gpa": 48.518, "mean_coordination": 3.703, "mean_bond_length_angstrom": 1.645, "formation_energy_ev_per_atom": -2.654, "static_dielectric_constant": 4.469, "refractive_index": 1.48, "tauc_gap_ev": 5.787, "bulk_modulus_gpa": 35.641, "shear_modulus_gpa": 19.055, "electronic_dielectric_constant": 2.162, "hse06_gap_between_levels_at_gamma_ev": 4.657, "failures": [], "structure_from_the_learned_potential": {"cubic_cell_side_angstrom": 11.496, "positions_angstrom": {"B": [[3.365, 5.26, 11.208], [2.305, 5.509, 4.454], [11.418, 8.506, 6.141], [7.613, 10.878, 0.693], [6.812, 7.447, 6.754], [4.369, 2.253, 3.51], [9.308, 1.285, 5.498], [2.509, 7.727, 3.746], [3.946, 3.65, 9.19], [0.551, 2.962, 1.95]], "Ca": [[7.334, 1.61, 2.619]], "O": [[6.55, 0.278, 0.708], [5.692, 11.445, 5.826], [10.122, 8.283, 5.952], [7.594, 11.265, 8.312], [10.814, 0.122, 10.694], [1.506, 3.868, 1.589], [1.535, 1.422, 11.4], [3.966, 2.825, 2.308], [1.101, 0.843, 8.872], [0.905, 2.07, 2.972], [8.836, 11.421, 1.012], [9.668, 5.683, 6.286], [7.034, 2.278, 7.414], [11.147, 2.633, 9.972], [2.354, 1.079, 6.713], [7.598, 7.768, 7.958], [3.357, 1.463, 4.124], [2.638, 6.554, 8.05], [8.313, 1.372, 4.741], [7.663, 7.352, 5.572], [0.886, 7.591, 6.428], [1.31, 11.457, 4.345], [7.38, 9.576, 0.478], [3.468, 11.295, 8.682], [9.709, 3.909, 8.261], [1.684, 8.926, 3.631], [1.756, 6.602, 3.834], [3.588, 4.163, 10.412], [3.305, 2.486, 8.789], [9.626, 6.737, 3.907], [0.347, 5.33, 7.724], [2.158, 5.331, 5.795], [5.598, 2.289, 4.006], [5.904, 8.62, 6.591], [9.318, 4.058, 10.965], [8.206, 3.188, 1.702], [3.818, 7.794, 3.858], [3.608, 5.168, 1.062], [8.627, 1.893, 9.512], [9.715, 6.453, 8.832], [6.104, 1.383, 9.791], [8.089, 7.489, 10.571], [3.142, 9.948, 5.587], [5.133, 10.423, 10.398], [9.842, 5.257, 1.754], [2.964, 4.585, 3.716], [10.332, 1.179, 6.221], [4.155, 1.068, 0.055], [7.219, 5.452, 9.115], [8.707, 7.643, 1.646], [4.974, 6.701, 9.255], [0.436, 9.815, 5.914], [2.881, 6.441, 10.713], [3.282, 8.713, 9.356], [10.819, 2.896, 1.418], [2.59, 10.524, 11.092], [6.013, 6.202, 6.885], [11.338, 7.332, 1.936], [9.894, 9.288, 11.419], [11.358, 10.741, 1.636], [4.872, 4.227, 8.38], [2.584, 0.177, 1.999]], "Si": [[9.909, 6.746, 2.314], [10.217, 5.344, 7.766], [1.484, 6.191, 7.0], [9.624, 3.137, 9.678], [3.012, 4.144, 2.149], [7.345, 1.32, 8.654], [5.516, 0.434, 10.922], [10.275, 10.775, 0.462], [9.2, 6.989, 5.429], [9.485, 3.848, 1.085], [3.622, 10.179, 9.866], [8.544, 8.435, 0.264], [2.61, 1.128, 8.319], [3.434, 7.107, 9.335], [2.018, 0.975, 3.275], [1.722, 9.961, 4.892], [8.149, 6.808, 9.118], [2.708, 0.433, 0.409], [0.363, 1.257, 10.276], [5.783, 5.598, 8.352]], "Zn": [[3.899, 0.265, 5.807], [0.564, 0.597, 6.35], [6.401, 1.737, 5.767], [0.294, 9.042, 2.106], [6.565, 10.299, 7.145], [4.665, 8.595, 5.274]]}}, "structure_relaxed_by_dft": {"cubic_cell_side_angstrom": 11.483, "positions_angstrom": {"B": [[3.349, 5.282, 11.195], [2.203, 5.429, 4.454], [11.453, 8.519, 6.235], [7.612, 10.879, 0.661], [6.82, 7.452, 6.748], [4.373, 2.224, 3.462], [9.329, 1.277, 5.508], [2.315, 7.617, 3.879], [3.933, 3.66, 9.181], [0.529, 2.944, 1.91]], "Ca": [[7.387, 1.603, 2.592]], "O": [[6.566, 0.311, 0.659], [5.688, 11.441, 5.847], [10.156, 8.314, 6.02], [7.598, 11.286, 8.315], [10.806, 0.103, 10.656], [1.504, 3.823, 1.532], [1.536, 1.417, 11.322], [3.982, 2.836, 2.277], [1.073, 0.822, 8.793], [0.871, 2.048, 2.929], [8.84, 11.409, 1.001], [9.751, 5.708, 6.265], [7.063, 2.304, 7.368], [11.126, 2.624, 9.918], [2.334, 1.081, 6.673], [7.588, 7.773, 7.968], [3.338, 1.452, 4.074], [2.717, 6.517, 8.025], [8.35, 1.376, 4.72], [7.71, 7.343, 5.591], [0.929, 7.591, 6.489], [1.284, 11.408, 4.297], [7.375, 9.575, 0.454], [3.462, 11.305, 8.656], [9.698, 3.922, 8.224], [1.548, 8.844, 3.749], [1.554, 6.491, 3.854], [3.564, 4.19, 10.39], [3.268, 2.507, 8.774], [9.702, 6.843, 3.913], [0.385, 5.334, 7.792], [2.119, 5.276, 5.808], [5.61, 2.217, 3.953], [5.924, 8.624, 6.566], [9.368, 4.141, 10.922], [8.149, 3.175, 1.573], [3.616, 7.61, 4.105], [3.575, 5.187, 1.064], [8.589, 1.948, 9.528], [9.723, 6.467, 8.813], [6.069, 1.426, 9.736], [8.089, 7.459, 10.57], [3.157, 9.968, 5.559], [5.147, 10.439, 10.358], [9.773, 5.236, 1.83], [2.891, 4.544, 3.696], [10.323, 1.157, 6.265], [4.146, 1.079, 0.029], [7.249, 5.427, 9.072], [8.7, 7.647, 1.655], [5.016, 6.685, 9.262], [0.496, 9.846, 6.056], [2.894, 6.48, 10.696], [3.327, 8.717, 9.283], [10.778, 2.902, 1.384], [2.598, 10.506, 11.045], [6.008, 6.21, 6.874], [11.327, 7.309, 1.834], [9.881, 9.275, 11.387], [11.356, 10.723, 1.631], [4.887, 4.211, 8.377], [2.557, 0.178, 1.959]], "Si": [[9.913, 6.748, 2.31], [10.244, 5.354, 7.763], [1.52, 6.166, 7.024], [9.612, 3.173, 9.654], [2.993, 4.128, 2.124], [7.338, 1.362, 8.633], [5.513, 0.47, 10.879], [10.277, 10.757, 0.452], [9.256, 7.027, 5.438], [9.456, 3.868, 1.055], [3.638, 10.179, 9.823], [8.534, 8.423, 0.263], [2.616, 1.148, 8.268], [3.477, 7.11, 9.317], [1.98, 0.954, 3.251], [1.708, 9.972, 4.923], [8.155, 6.799, 9.11], [2.701, 0.432, 0.375], [0.351, 1.249, 10.221], [5.797, 5.577, 8.336]], "Zn": [[3.901, 0.312, 5.75], [0.502, 0.452, 6.632], [6.433, 1.719, 5.725], [0.294, 9.015, 2.103], [6.565, 10.296, 7.161], [4.565, 8.53, 5.374]]}}, "notes_on_the_results": {"known_limit": "Over the 6 cells of amorphous Si₅₄B₂₇Zn₁₄Ca₅ oxide, 3 of the 60 B atoms have only two neighbours. The learned potential's fast quench often leaves such atoms, so boron's coordination here, and the properties that depend on it, needn't be a real glass's."}, "run_times": ["melt and quench on the learned potential PET-MAD-S 1.6 (with VASP's single points, to correct its pressure), 6 runs (99 atoms): 3,650 to 5,333 s each on 4 vCPUs (AMD EPYC, Intel Xeon).", "r²SCAN+rVV10 relaxation in VASP, 6 runs (99 atoms): 586 to 1,508 s each on 16 vCPUs (AMD EPYC, Intel Xeon).", "r²SCAN response to a field in VASP, 4 runs (99 atoms): 874 to 3,391 s each on 16 vCPUs (AMD EPYC, Intel Xeon).", "r²SCAN+rVV10 force constants in VASP, 4 runs (99 atoms): 1,096 to 1,622 s each on 16 vCPUs (AMD EPYC, Intel Xeon).", "r²SCAN+rVV10 elastic constants in VASP, 6 runs (99 atoms): 1,411 to 2,518 s each on 16 vCPUs (AMD EPYC, Intel Xeon).", "HSE06 levels in VASP, 4 runs (99 atoms): 152 to 209 s each on 16 vCPUs (AMD EPYC, Intel Xeon).", "r²SCAN optical spectrum in VASP, 4 runs (99 atoms): 418 to 709 s each on 16 vCPUs (AMD EPYC, Intel Xeon).", "r²SCAN response to a field in VASP (again, by damped steps, as the Born charges had missed their sum rule) (99 atoms): 2,619 s on 16 vCPUs (AMD EPYC)."]}